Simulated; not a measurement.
{"formula": "La2CoAuC", "space_group": "P4/mmm", "property": "band gap", "method": {"name": "HSE06, without phonons or spin–orbit coupling", "program": "dft", "known_error": "In our tests HSE06 closed several narrow gaps, of up to 0.3 eV, and an optical one of 0.75 eV. A zero can also be false where the real crystal has a lower symmetry."}, "notes": ["The remaining notes are on the crystal's structure and ground state.", "r²SCAN puts the magnetic metals Cr, Fe and Co too low in energy beside many of their compounds, so one that has been made can seem unstable, most of all where that element is among its competing phases.", "r²SCAN can give a metal moments that are too large, or that the real one lacks, and can choose the wrong order."], "structure": {"cell": {"a": 5.383, "c": 3.655}, "sites": [["La", "2e", 0, 0.5, 0.5], ["Co", "1a", 0, 0, 0], ["Au", "1c", 0.5, 0.5, 0], ["C", "1b", 0, 0, 0.5]], "relaxed_in": "r²SCAN", "starting_structure": "a calculated one from the Alexandria database"}, "values": {"band_gap_eV": 0.0}, "ground_state": {"method": "r²SCAN", "program": "dft", "energy_above_hull_meV_per_atom": 21, "band_gap_eV": 0.0, "band_gap_with_spin_orbit_eV": 0.0, "magnetic_order": "antiferromagnetic"}, "run_times": {"this_property": ["HSE06 single point with band energies (10 atoms, 64 k-points, bands at 6 k-points, spin-polarised): 9.1 min on 16 vCPUs (AMD EPYC).", "HSE06 single point (10 atoms, 64 k-points, spin-polarised): 2.9 min on 16 vCPUs (AMD EPYC).", "Together these used 3.2 vCPU-hours."]}}